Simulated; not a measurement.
{"formula": "Y4Pt2Ag", "space_group": "R-3m", "property": "optical response and colour of a metal", "method": {"name": "r²SCAN", "program": "dft", "known_error": "In our tests on 21 metals, its reflectance near 633 nm missed the measured one by 4 percentage points in the median, but by 19 to 28 in copper, TiN and AuAl₂, and in an earlier test by 38 in VN."}, "notes": ["The spectrum is that of independent particles, without local fields or spin–orbit coupling. The free electrons' damping isn't calculated, but taken as 0.1 eV. The transitions between bands are smeared by 0.1 eV, and their lifetimes, which would smooth peaks and dips, are left out.", "A reflectance is a flat surface's at normal incidence, and the colour is that of its mirror reflection in daylight. They and ε are means over polarisations. The film is free-standing and has that mean ε, and the sunlight is AM1.5G. The sphere is far smaller than the wavelength, and a value for a range is a mean over photon energy.", "The lowest plasmon is taken as the first energy at which ε₁ rises through zero with an ε₂ under 2, or under 5 if that zero is sharp. The strongest peak of energy loss can lie far higher. Over 8 eV ε₁ often grazes zero, so the plasmon can be many eV wide, and another zero could have counted. Its energy hasn't been tested against measurement."], "structure": {"cell": {"a": 4.944, "c": 24.053}, "sites": [["Y", "6c", 0, 0, 0.1277], ["Y", "6c", 0, 0, 0.3784], ["Pt", "6c", 0, 0, 0.2494], ["Ag", "3a", 0, 0, 0]], "relaxed_in": "r²SCAN", "starting_structure": "a calculated one from the Alexandria database"}, "values": {"unscreened_plasma_energy_of_free_electrons_eV": 3.7, "polarisation_of_plasmon_and_onset": "none, as they are those of the mean ε", "lowest_plasmon_eV": 11.59, "interband_onset_eV": null, "reflectance_percent": {"450 nm": 33, "550 nm": 41, "633 nm": 60, "650 nm": 62}, "permittivity_at_633_nm": {"ε1": -6.1, "ε2": 7.3}, "interband_ε2": {"0.5 eV": 84, "0.75 eV": 43, "1 eV": 29, "1.25 eV": 19, "1.5 eV": 14, "2 eV": 6.7, "3 eV": 4.1, "5 eV": 9.6}, "plasmonic_quality_−ε1/ε2_at_633_nm": 0.84, "colour_CIELAB": {"L*": 72, "a*": 12, "b*": 15, "C*": 19}, "sunlight_absorbed_by_an_opaque_piece_percent": 42, "daylight_through_a_10_nm_film_percent": 54, "width_of_hyperbolic_range_eV": 0.0, "absorption_of_a_small_sphere_in_water_um2_per_um3": {"400 to 700 nm": 33, "700 to 1350 nm": 6.9}, "mean_interband_ε2_from_800_to_2500_nm": 34}, "ground_state": {"method": "r²SCAN", "program": "dft", "energy_above_hull_meV_per_atom": 55, "magnetic_order": "none"}, "notes_on_the_results": {"notes": ["The free electrons' plasma energy is 3.70 eV (3.7 across c and 3.8 along c). The mean ε₁ first rises through zero at 2.78 eV, but with an ε₂ of 5.3 that is too damped to count as a plasmon. The lowest zero that is sharp, or has little loss, is the plasmon at 11.59 eV.", "Up to 8 eV, the mean ε₂ of the transitions between bands has a local peak of 12 at 4.6 eV. It is already over 1 at 0.3 eV, the lowest energy that is looked at, so no onset is given. A clear window, in which it stays under 1 just above the plasmon, is looked for only where the plasmon lies under 5 eV.", "At 633 nm, depending on the polarisation, it reflects 59% across c and 63% along c, a contrast of 4 points.", "Between 0.5 and 5 eV, a small sphere of it in water absorbs with its most prominent peak at 2.20 eV, where its cross-section for each volume is 41 μm² per μm³ and ε is −2.6 + 5.2i for the polarisation that absorbs most. The sphere's plasmon needs ε₁ near −3.5 and a small ε₂.", "From 2.42 eV to 2.84 eV, ε₁ is negative for one polarisation and positive for another, and that is the widest of several such stretches. But to count as hyperbolic it has to be larger in size than ε₂ in both, and no such range is 0.05 eV wide. Within that stretch it comes nearest at 2.52 eV, where ε is 0.32 + 6.5i across c and −0.72 + 6.3i along c."]}, "run_times": {"this_property": ["r²SCAN single point with independent-particle optics (7 atoms, 392 k-points, 129 bands, k·p interpolation between the k-points): 83 s on 4 vCPUs (AMD EPYC)."]}}